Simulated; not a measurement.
{"formula": "Co5PdPt6", "space_group": "Cmmm", "property": "plasma frequency and Fermi velocity", "method": {"name": "r²SCAN", "program": "The DFT code and BoltzTraP2 26.3.1", "known_error": "In our tests on 28 metals, its plasma frequencies missed the measured ones by 13% in the median and were mostly too high, most of all in the magnets Fe and FeSn, at 1.7 and 2.6 times the measured."}, "notes": ["BoltzTraP2 interpolated the bands from 1367 irreducible k-points. The sums over the Fermi surface are at 300 K, without spin–orbit coupling. The plasma frequency is Drude's, unscreened. All electrons are taken to have one mean free path λ, which isn't calculated. Correlations that make electrons heavier are left out.", "These are the figures of the magnetic order that is given, and can change much with that order.", "The remaining notes are on the crystal's structure and ground state.", "r²SCAN puts the magnetic metals Cr, Fe and Co too low in energy beside many of their compounds, so one that has been made can seem unstable, most of all where that element is among its competing phases.", "r²SCAN can give a metal moments that are too large, or that the real one lacks, and can choose the wrong order."], "structure": {"cell": {"a": 3.845, "b": 11.392, "c": 7.541}, "sites": [["Co", "2a", 0, 0, 0], ["Co", "4i", 0, 0.3333, 0], ["Co", "4j", 0, 0.3267, 0.5], ["Pd", "2d", 0, 0, 0.5], ["Pt", "4l", 0, 0.5, 0.2398], ["Pt", "8n", 0, 0.168, 0.2446]], "relaxed_in": "r²SCAN", "starting_structure": "a calculated one from the Alexandria database"}, "values": {"plasma_frequency_eV": 5.49, "rms_fermi_velocity_1e5_m_per_s": 5.55, "resistivity_times_mean_free_path_1e-16_ohm_m2": 11.0, "lowest_plasma_frequency_eV": 4.61, "highest_plasma_frequency_eV": 5.92, "resistivity_times_mean_free_path_along_best_axis_1e-16_ohm_m2": 9.59, "resistivity_times_mean_free_path_along_worst_axis_1e-16_ohm_m2": 15.4, "spin_polarisation_of_current_percent": 60}, "ground_state": {"method": "r²SCAN", "program": "dft", "energy_above_hull_meV_per_atom": 8, "magnetic_order": "ferromagnetic"}, "notes_on_the_results": {"notes": ["The plasma frequency is 5.92 eV along a, 5.83 along b and 4.61 along c, with a root mean square of 5.49.", "The resistivity times λ is 9.59 × 10⁻¹⁶ Ω m² along a, 9.75 along b and 15.4 along c, with a harmonic mean of 11.0.", "The mean plasma frequency is 4.91 eV for the majority spin and 2.44 eV for the minority spin, which add in squares. In these sums the two spins have 0.17 and 0.34 states per eV and atom, with root-mean-square velocities of 8.55 and 3.04 × 10⁵ m/s. With one relaxation time, the current's spin polarisation is 60%, in favour of the majority spin."]}, "run_times": {"this_property": ["r²SCAN single point with band energies, 12 runs (12 atoms, 600 k-points, spin-polarised): from 44 s (bands at 274 k-points) to 82 s (bands at 320 k-points) on 16 vCPUs (AMD EPYC), summing to 12 min.", "BoltzTraP2, band interpolation and Boltzmann transport, 4 runs (12 atoms, 20 bands): from 41 s (204 irreducible k-points) to 51 s (1,367 irreducible k-points) on 4 vCPUs (Intel Xeon), summing to 3.0 min.", "Together these used 3.3 vCPU-hours."]}}